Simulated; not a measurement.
{"reaction": "WHF5 → WF5 + H", "what": "Loss of H from pentafluorohydridotungsten as a radical, in the gas", "about": "Each species is calculated as one uncharged molecule in vacuum, in its lowest form found, whatever its form in a real solid, liquid or vapour. Molecules are chosen to fill series, and some have never been made.", "series": ["Loss of X from WF5X as a radical, in the gas", "Loss of H from WHZ5 as a radical, in the gas"], "method": {"program": "The DFT code, in Gaussian basis sets, with all electrons and scalar relativity (X2C).", "structures": "Shapes, conformers and spins were searched with the learned potential OrbMol-v2. The lowest few of each spin were then relaxed in PBE0-D3(BJ), which also gave the harmonic vibrations. That used x2c-TZVPPall on C and H, and the energies' basis on other atoms.", "energies": "Single points on those structures, each with a search for lower electronic states, in x2c-TZVPPall (quadruple zeta from K on) with added diffuse functions, and with no counterpoise correction. Open shells are unrestricted, and so is a singlet where that lowers it. Each species has the spin that is lowest in ωB97M-V, which is the main method. ωB97M(2) is a double hybrid. Its second-order term can fail badly for a partly filled d shell, above all in the first row.", "CCSD(T)": "On restricted Hartree–Fock orbitals, in x2c-TZVPPall, plus MP2's change on going to x2c-QZVPPall with added diffuse functions. Hf to Hg instead have cc-pwCVTZ-PP and cc-pwCVQZ-PP, with core potentials. The valence is correlated, with any shells just under it, and the rest is frozen. It isn't extrapolated to a complete basis.", "thermal_terms": "An ideal gas at 1 bar, of rigid rotors with PBE0-D3(BJ)'s unscaled harmonic vibrations. The entropy of modes under about 100 cm⁻¹ is damped by Grimme's formula. Only one conformer counts, so entropies and free energies of floppy molecules are rough. All the methods share these terms, and the spin–orbit shift.", "charges_and_bond_orders": "Intrinsic charges and spin populations come from the DFT code's own form of intrinsic atomic orbitals, and bond orders are Wiberg–Mayer indices in similar orbitals.", "spin_orbit_coupling": "Its shift is that of self-consistent two-component PBE0, in a triple-zeta basis with spin–orbit core potentials on heavy atoms. A light degenerate radical has its first-order lowering instead, and a free F, Cl or Br atom has its hydride's shift plus that lowering (an atom's from the DFT code's built-in PBE atom)."}, "check_against_measurements": "This reaction counts as unchecked, as the check had too few cases like it. On 30 measured transition metals' bond enthalpies (nearly all to F, Cl or methyl, and none of them to Zr or Hf), ωB97M-V is off by a mean of 18 kJ/mol (4.8%), and passes the marks that were set beforehand.", "check_of_the_search": "Of 139 random reactions that were searched again, with 2.5 times the effort and other random starts, 0 of 263 species and 2 of 32 saddles came out over 4 kJ/mol lower. The largest fall in a barrier was 41 kJ/mol (13%). The reaction enthalpies moved by a mean of 0.1 kJ/mol (0.04%). That leaves out 1 whose repeat hadn't ended.", "products_less_reactants": {"enthalpy_at_298_K_kJ_per_mol": {"ωB97M-V": 195.1, "PBE0-D3(BJ)": 200.2, "r²SCAN-D4": 226.0, "ωB97M(2)": 203.4, "CCSD(T)": 202.2}, "agreement": "The 5 values agree on its sign. They span 31 kJ/mol, or 16% of ωB97M-V's.", "its_parts_kJ_per_mol": {"ωB97M-V electronic energy": 220.3, "spin–orbit shift": -6.4, "PBE0-D3(BJ) zero-point energy": -26.7, "heating to 298 K": 7.9}, "PBE0-D3(BJ)_entropy_at_298_K_J_per_mol_K": 131, "ωB97M-V_Gibbs_energy_at_1_bar_kJ_per_mol": {"298 K": 156, "500 K": 130, "700 K": 102}, "D3(BJ)_dispersion's_part_of_PBE0's_value_kJ_per_mol": 2.0}, "the_broken_bond_in_PBE0-D3(BJ)": {"ligand": "H", "distances_Å": {"W–H": 1.683}, "bond_order": 0.82, "relaxed_force_constant_N_per_m": 251, "ligand's_intrinsic_charge_e": -0.11, "ligand's_Bader_charge_e": -0.22, "electronic_energy_to_part_the_unrelaxed_fragments_kJ_per_mol": 265, "their_relaxation_afterwards_kJ_per_mol": {"the rest": -40, "the ligand": 0}}, "ceilings_on_the_rate": {"method": "A rough ceiling, as no path was searched: the equilibrium constant, times the rate at which the two products would rejoin if every collision of hard spheres 5 Å across did so, and at most kT/h. A barrier to rejoining, a change of spin or the need to line up makes the real rate lower, perhaps by powers of ten. It's the forward rate alone, in the high-pressure limit, so a small molecule at a reactor's pressure can be far slower, and a surface far faster. The rates aren't checked against measurements, and an error of 10 kJ/mol changes one 8-fold at 300 °C. The methods share their entropies, whose error can be tenfold too, and isn't in the spread.", "200 °C": {"log10_of_the_rate_per_s": {"ωB97M-V": -4.1, "PBE0-D3(BJ)": -4.7, "r²SCAN-D4": -7.5, "ωB97M(2)": -5.0, "CCSD(T)": -4.9}, "spread_across_methods_in_powers_of_ten": 3.4, "in_ωB97M-V": {"set_by": "the products' parting", "ΔH_kJ_per_mol": 198, "log10_of_the_prefactor_of_exp(−ΔH/RT)_per_s": 17.7}}, "300 °C": {"log10_of_the_rate_per_s": {"ωB97M-V": -0.4, "PBE0-D3(BJ)": -0.8, "r²SCAN-D4": -3.2, "ωB97M(2)": -1.1, "CCSD(T)": -1.0}, "spread_across_methods_in_powers_of_ten": 2.8, "in_ωB97M-V": {"set_by": "the products' parting", "ΔH_kJ_per_mol": 199, "log10_of_the_prefactor_of_exp(−ΔH/RT)_per_s": 17.8}}, "400 °C": {"log10_of_the_rate_per_s": {"ωB97M-V": 2.3, "PBE0-D3(BJ)": 1.9, "r²SCAN-D4": -0.1, "ωB97M(2)": 1.6, "CCSD(T)": 1.7}, "spread_across_methods_in_powers_of_ten": 2.4, "in_ωB97M-V": {"set_by": "the products' parting", "ΔH_kJ_per_mol": 200, "log10_of_the_prefactor_of_exp(−ΔH/RT)_per_s": 17.8}}}, "species": [{"species": "WHF5", "name": "pentafluorohydridotungsten", "formula": "HF5W", "spin": "singlet", "starts_relaxed": {"by the learned potential": 16, "by DFT, until clearly higher": 3}, "in_PBE0-D3(BJ)": {"bonds_to_the_centre": [{"ligand": "H", "count": 1, "distances_Å": {"W–H": 1.683}, "bond_order": 0.82, "relaxed_force_constant_N_per_m": 251, "ligand's_intrinsic_charge_e": -0.11}, {"ligand": "F", "count": 5, "distances_Å": {"W–F": 1.837}, "bond_order": 0.82, "relaxed_force_constant_N_per_m": 461, "ligand's_intrinsic_charge_e": -0.42}], "angles_degrees": {"F–W–F": [80, 83, 85, 92, 131, 142], "F–W–H": [74, 81, 129]}, "centre's_charge_e": {"intrinsic": 2.24, "Bader": 3.22}, "dipole_moment_D": 0.64, "highest_filled_level_eV": -10.31, "orbital_gap_eV": 6.16, "zero_point_energy_kJ_per_mol": 54.7, "entropy_at_298_K_J_per_mol_K": 357, "strongest_harmonic_infrared_bands_[cm⁻¹,km/mol]": [[287, 25], [651, 74], [705, 435], [836, 28], [2090, 62]], "atoms_Å": "W 0.000 0.000 0.000; H 0.936 1.289 -0.543; F 0.668 0.583 1.609; F -0.499 -1.535 -0.888; F -0.997 0.867 -1.277; F -1.553 0.020 0.991; F 1.631 -0.838 -0.108"}}, {"species": "WF5", "name": "tungsten pentafluoride", "formula": "F5W", "spin": "doublet", "⟨S²⟩_in_ωB97M-V": 0.752, "starts_relaxed": {"by the learned potential": 16, "by DFT, until clearly higher": 5}, "in_PBE0-D3(BJ)": {"bonds_to_the_centre": [{"ligand": "F", "count": 2, "distances_Å": {"W–F": 1.826}, "bond_order": 0.88, "relaxed_force_constant_N_per_m": 272, "ligand's_intrinsic_charge_e": -0.42}, {"ligand": "F", "count": 2, "distances_Å": {"W–F": 1.882}, "bond_order": 0.73, "relaxed_force_constant_N_per_m": 450, "ligand's_intrinsic_charge_e": -0.5}, {"ligand": "F", "count": 1, "distances_Å": {"W–F": 1.805}, "bond_order": 0.89, "relaxed_force_constant_N_per_m": 545, "ligand's_intrinsic_charge_e": -0.4}], "angles_degrees": {"F–W–F": [90, 109, 125, 126, 179]}, "centre's_charge_e": {"intrinsic": 2.25, "Bader": 3.08}, "centre's_intrinsic_spin_population": 0.84, "dipole_moment_D": 0.73, "highest_filled_level_eV": -6.92, "orbital_gap_eV": 3.11, "zero_point_energy_kJ_per_mol": 27.9, "entropy_at_298_K_J_per_mol_K": 373, "strongest_harmonic_infrared_bands_[cm⁻¹,km/mol]": [[194, 22], [647, 177], [663, 285], [748, 157], [760, 21]], "atoms_Å": "W 0.000 0.000 0.000; F -0.777 -0.632 -1.526; F -0.736 -1.440 0.963; F 1.660 -0.736 0.181; F 0.746 1.425 -0.978; F -0.762 1.170 1.144"}}, {"species": "H", "name": "hydrogen atom", "formula": "H", "smiles": "[H]", "spin": "doublet", "⟨S²⟩_in_ωB97M-V": 0.75}], "run_times": ["search over shapes, conformers and spins, with the learned potential OrbMol-v2, 2 runs (6 to 7 atoms): 22 to 25 s each on 4 vCPUs (AMD EPYC).", "PBE0-D3(BJ) relaxations and vibrations, in the DFT code, 3 runs (1 to 7 atoms): 4 to 1,628 s each on 4 vCPUs (AMD EPYC, Intel Xeon).", "single points in four functionals, with PBE0's charges and bond orders, in the DFT code, 3 runs (1 to 7 atoms): 7 to 118 s each on 4 vCPUs (AMD EPYC, Intel Xeon).", "PBE0 single points without and with spin–orbit coupling, in the DFT code, 3 runs (1 to 7 atoms): 3 to 35 s each on 4 vCPUs (AMD EPYC).", "CCSD(T) in a triple-zeta basis, and MP2 in a quadruple-zeta one, in the DFT code, 2 runs (6 to 7 atoms): 60 to 285 s each on 16 vCPUs (AMD EPYC).", "CCSD(T) in a triple-zeta basis, and MP2 in a quadruple-zeta one, in the DFT code (1 atoms): 2 s on 4 vCPUs (AMD EPYC).", "PBE0-D3(BJ) single points of the two unrelaxed fragments, in the DFT code (6 atoms): 14 s on 4 vCPUs (AMD EPYC)."]}